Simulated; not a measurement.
{"material": "amorphous Sn₃₆Zr₂₆Mg₂₀Ga₁₈ oxide", "family": "amorphous oxide semiconductors", "design": {"base": "Sn", "second": "Zr", "second_percent": 26, "third": "Mg", "third_percent": 20, "fourth": "Ga", "fourth_percent": 18}, "nominal_atomic_percent": {"Ga": 6.64, "Mg": 7.38, "O": 63.1, "Sn": 13.28, "Zr": 9.59}, "method": "One cell of this glass, which learned potentials quenched from the melt and DFT then relaxed. One cell's values scatter about the glass's. Springs kept the hot anions from pairing. So fast a quench leaves more disorder than a real glass has, and the composition may really crystallise or unmix. VASP then calculated the cells in r²SCAN+rVV10 at one k-point, without spin. A cell counts as relaxed if no force is over 0.15 eV/Å. A learned potential proposes how the ions follow a strain or a field, and directions in which it slides are pinned. That can leave one cell's modulus a fifth too high. The moduli are Voigt's averages, an upper bound. Neighbours are counted within 1.32 times the cation's usual distance to its three nearest anions, and their means are over the cations. The mean bond length averages each kind of bond's median. The formation energy is from the elements' crystals and molecules, whose runs had their own cutoff and k-meshes, with no correction. The electrons' responses are plain r²SCAN's. The spectrum is of independent electrons on a finer mesh, with the empty bands raised by HSE06's shift. Tauc's line is fitted where α is 30,000 to 200,000 per cm, and no gap is given where it ends well below the cells' lowest transitions. The index is at 633 nm, from ε∞ in a finite field, with that spectrum's dispersion.", "check_against_measurements": {"summary": "Against measurements on dense films and bulk glasses of oxides and oxynitrides, this method's mean error, and its root-mean-square error in a change, were: density 1% low and 5% (45 cases); Young's modulus 18% low and 21% (29 cases); index 1% high and 3% (34 cases); dielectric constant κ 3% low and 37% (76 cases); Tauc gap 13% low and 23% (31 cases, and 1 with no value). Over amorphous materials of all sorts, they were 1% high and 2% for 50 bond lengths, and 1% high and 13% for 53 coordination numbers. No formation energy or thermal conductivity was compared.", "properties": {"density": {"bar": "met", "least_change_taken_as_resolved": "12%"}, "Young's modulus": {"bar": "missed, with an error in a change of 21% (23% among films), against a bar of 11% and 64% for predicting no change", "least_change_taken_as_resolved": "26%"}, "refractive index": {"bar": "missed, with an error in a change of 4.1% among films, against a bar of 3.5% and 19% for predicting no change", "least_change_taken_as_resolved": "7%"}, "dielectric constant κ": {"bar": "missed, with an error in a change of 37% (45% among films), against a bar of 15% and 90% for predicting no change", "least_change_taken_as_resolved": "57%"}, "mean bond length": {"bar": "missed, with an error in a change of 2.7% among films, against a bar of 2% and 22% for predicting no change", "least_change_taken_as_resolved": "4%"}, "mean coordination number": {"bar": "missed, with an error in a change of 13% (15% among films), against a bar of 10% and 69% for predicting no change", "least_change_taken_as_resolved": "17%"}}}, "atoms_in_the_cell": {"Ga": 6, "Mg": 7, "O": 62, "Sn": 13, "Zr": 10}, "density_g_per_cm3": 5.353, "youngs_modulus_gpa": 117.421, "mean_coordination": 5.333, "mean_bond_length_angstrom": 2.045, "formation_energy_ev_per_atom": -2.522, "static_dielectric_constant": 15.233, "refractive_index": 1.986, "bulk_modulus_gpa": 112.972, "shear_modulus_gpa": 44.251, "electronic_dielectric_constant": 3.814, "hse06_gap_between_levels_at_gamma_ev": 3.71, "failures": [], "structure_from_the_learned_potential": {"cubic_cell_side_angstrom": 10.779, "positions_angstrom": {"Ga": [[6.103, 0.276, 7.799], [3.302, 2.073, 9.478], [1.543, 3.994, 0.714], [7.465, 7.297, 7.548], [4.555, 0.345, 1.187], [2.716, 4.7, 3.882]], "Mg": [[0.887, 7.7, 6.628], [10.086, 5.83, 9.099], [4.188, 7.322, 7.18], [5.818, 10.369, 5.014], [7.5, 5.964, 10.592], [7.269, 0.039, 10.759], [4.818, 4.807, 8.739]], "O": [[9.022, 10.553, 4.712], [0.782, 3.407, 7.123], [0.874, 9.754, 0.066], [2.356, 2.394, 0.229], [10.422, 7.777, 5.212], [10.364, 1.75, 5.412], [7.111, 4.101, 4.458], [8.858, 8.467, 7.208], [3.35, 8.995, 9.02], [8.766, 3.396, 6.38], [2.251, 0.861, 8.554], [3.433, 3.43, 8.296], [5.797, 7.624, 8.283], [6.871, 9.06, 3.84], [10.301, 7.731, 9.795], [9.376, 3.921, 8.991], [4.818, 7.165, 5.382], [8.855, 9.94, 10.202], [6.525, 4.219, 9.663], [4.836, 1.433, 10.289], [4.504, 4.532, 4.227], [4.288, 4.328, 0.03], [7.18, 10.327, 6.489], [2.868, 0.113, 1.645], [6.655, 1.421, 4.739], [7.097, 6.333, 3.179], [4.527, 7.233, 2.67], [3.359, 6.081, 8.332], [0.539, 6.068, 7.555], [1.782, 0.378, 5.967], [1.121, 5.065, 10.045], [6.136, 10.108, 9.332], [5.658, 1.575, 1.935], [2.066, 6.421, 4.281], [10.76, 1.544, 9.801], [6.045, 5.019, 7.009], [9.766, 0.136, 1.626], [8.144, 6.071, 8.693], [0.929, 9.145, 8.077], [5.762, 6.805, 0.357], [6.344, 4.0, 2.039], [1.0, 1.111, 2.934], [3.288, 7.486, 0.196], [9.444, 8.383, 2.966], [8.717, 4.711, 0.819], [2.747, 8.361, 6.292], [3.811, 1.85, 4.001], [4.186, 9.853, 4.086], [1.444, 3.649, 4.509], [5.704, 9.607, 0.998], [7.966, 7.806, 0.825], [6.97, 1.956, 7.731], [4.599, 10.743, 6.804], [1.722, 8.967, 3.604], [9.969, 5.412, 3.706], [9.616, 0.472, 7.564], [9.191, 2.878, 3.477], [2.513, 4.928, 2.005], [0.563, 7.43, 1.349], [0.09, 2.964, 1.27], [7.703, 1.944, 0.115], [7.575, 6.947, 5.737]], "Sn": [[0.382, 7.314, 3.389], [5.94, 2.998, 0.369], [1.89, 4.755, 8.17], [3.39, 8.022, 4.248], [9.776, 9.491, 8.579], [4.083, 5.938, 1.163], [2.815, 10.088, 7.363], [6.473, 7.976, 2.201], [6.097, 5.712, 5.009], [9.441, 2.899, 10.647], [8.248, 4.663, 2.783], [9.886, 1.0, 3.426], [8.588, 8.564, 4.896]], "Zr": [[0.576, 1.475, 7.392], [5.079, 8.477, 9.952], [5.594, 2.726, 3.688], [7.606, 3.979, 7.896], [10.399, 3.824, 5.095], [1.571, 8.093, 10.113], [2.576, 0.34, 3.952], [8.255, 1.288, 6.079], [1.018, 0.894, 0.809], [9.747, 8.796, 0.977]]}}, "structure_relaxed_by_dft": {"cubic_cell_side_angstrom": 10.778, "positions_angstrom": {"Ga": [[6.098, 0.272, 7.808], [3.304, 2.076, 9.469], [1.543, 3.995, 0.712], [7.464, 7.302, 7.548], [4.556, 0.347, 1.185], [2.717, 4.687, 3.894]], "Mg": [[0.887, 7.697, 6.63], [10.085, 5.831, 9.093], [4.193, 7.314, 7.165], [5.815, 10.364, 5.012], [7.502, 5.968, 10.593], [7.28, 0.036, 10.769], [4.814, 4.823, 8.742]], "O": [[9.024, 10.556, 4.723], [0.77, 3.405, 7.127], [0.879, 9.75, 0.074], [2.357, 2.389, 0.228], [10.43, 7.788, 5.208], [10.352, 1.756, 5.402], [7.111, 4.1, 4.452], [8.867, 8.468, 7.208], [3.341, 9.008, 9.046], [8.766, 3.402, 6.381], [2.25, 0.861, 8.552], [3.439, 3.442, 8.29], [5.786, 7.629, 8.282], [6.875, 9.066, 3.847], [10.3, 7.728, 9.791], [9.375, 3.923, 8.992], [4.827, 7.174, 5.372], [8.862, 9.936, 10.201], [6.518, 4.216, 9.658], [4.842, 1.429, 10.281], [4.51, 4.54, 4.235], [4.285, 4.32, 0.028], [7.177, 10.317, 6.483], [2.862, 0.118, 1.645], [6.654, 1.418, 4.733], [7.105, 6.339, 3.177], [4.535, 7.239, 2.669], [3.348, 6.087, 8.319], [0.53, 6.06, 7.541], [1.781, 0.379, 5.973], [1.12, 5.069, 10.034], [6.152, 10.095, 9.344], [5.655, 1.583, 1.936], [2.07, 6.417, 4.279], [10.759, 1.541, 9.786], [6.046, 5.038, 7.011], [9.742, 0.142, 1.626], [8.144, 6.07, 8.696], [0.938, 9.136, 8.079], [5.763, 6.799, 0.351], [6.327, 4.018, 2.031], [0.988, 1.095, 2.933], [3.284, 7.445, 0.193], [9.439, 8.387, 2.969], [8.709, 4.702, 0.814], [2.748, 8.354, 6.291], [3.8, 1.87, 3.983], [4.182, 9.861, 4.079], [1.451, 3.627, 4.522], [5.705, 9.601, 1.006], [7.963, 7.805, 0.827], [6.976, 1.954, 7.731], [4.591, 10.733, 6.808], [1.72, 8.962, 3.59], [9.971, 5.411, 3.709], [9.611, 0.464, 7.554], [9.187, 2.884, 3.474], [2.521, 4.917, 2.011], [0.555, 7.413, 1.344], [0.087, 2.953, 1.264], [7.699, 1.942, 0.119], [7.584, 6.949, 5.733]], "Sn": [[0.383, 7.314, 3.387], [5.938, 2.999, 0.366], [1.886, 4.755, 8.16], [3.391, 8.025, 4.243], [9.787, 9.494, 8.577], [4.102, 5.921, 1.18], [2.808, 10.078, 7.37], [6.477, 7.983, 2.209], [6.106, 5.72, 5.005], [9.439, 2.89, 10.64], [8.244, 4.664, 2.778], [9.874, 1.004, 3.423], [8.592, 8.573, 4.906]], "Zr": [[0.576, 1.473, 7.404], [5.078, 8.472, 9.959], [5.594, 2.732, 3.685], [7.608, 3.986, 7.896], [10.4, 3.834, 5.101], [1.577, 8.077, 10.116], [2.571, 0.353, 3.956], [8.248, 1.293, 6.075], [1.022, 0.886, 0.809], [9.747, 8.792, 0.976]]}}, "run_times": ["melt and quench on the learned potential PET-MAD-S 1.6 (with VASP's single points, to correct its pressure), 6 runs (97 to 105 atoms): 2,832 to 5,718 s each on 16 vCPUs (AMD EPYC, Intel Xeon).", "r²SCAN+rVV10 relaxation in VASP, 6 runs (97 to 105 atoms): 476 to 1,902 s each on 16 vCPUs (AMD EPYC, Intel Xeon).", "r²SCAN response to a field in VASP, 4 runs (97 to 100 atoms): 1,462 to 1,931 s each on 16 vCPUs (AMD EPYC, Intel Xeon).", "r²SCAN+rVV10 force constants in VASP, 4 runs (97 to 100 atoms): 1,384 to 1,538 s each on 16 vCPUs (AMD EPYC, Intel Xeon).", "r²SCAN+rVV10 elastic constants in VASP, 6 runs (97 to 105 atoms): 1,782 to 2,848 s each on 16 vCPUs (AMD EPYC, Intel Xeon).", "HSE06 levels in VASP, 4 runs (97 to 100 atoms): 190 to 354 s each on 16 vCPUs (AMD EPYC, Intel Xeon).", "r²SCAN optical spectrum in VASP, 4 runs (97 to 100 atoms): 1,316 to 2,202 s each on 16 vCPUs (AMD EPYC, Intel Xeon)."]}